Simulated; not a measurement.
{"formula": "CsH2PO4", "space_group": "P2_1/m", "property": "the elastic constants, and the bulk, shear and Young's moduli, in a hybrid", "method": {"name": "small strains in a hybrid, starting from the crystal as relaxed in B3LYP", "program": "dft", "run_in": "B3LYP", "as_run": ["The DFT code strained the relaxed crystal in B3LYP. Its stresses are corrected for a coarse k-mesh by runs of r²SCAN."], "in_general": "The crystal is strained slightly along each independent direction, in the hybrid that relaxed it and its own magnetic order. Each cell's atoms are relaxed on a coarse k-mesh, and r²SCAN's change of stress on a fine one corrects for that, except in a magnetic or correlated insulator, or where a strain nearly closes r²SCAN's gap. The moduli are Hill's means at 0 K. The DFT code relaxes the crystal and each strained cell's atoms, and gives the stresses. Our own scripts combine them and fit the constants.", "caveats": ["In the real crystal, the H of each of the shortest hydrogen bonds lies in one of two places at random. Here it lies midway between them."]}, "notes": ["The DFT code strained the relaxed crystal in B3LYP. Its stresses are corrected for a coarse k-mesh by runs of r²SCAN."], "caution": "Some of these results are doubtful; see the notes after them.", "values": {"bulk_modulus_in_GPa": null, "shear_modulus_in_GPa": null, "Young's_modulus_in_GPa": null}, "structure": {"cell": {"a": 4.978, "b": 6.496, "c": 8.144, "beta": 109.01}, "sites": [["Cs", "2e", 0.448, 0.25, 0.7314], ["H", "2a", 0, 0, 0], ["H", "2e", 0.6895, 0.25, 0.3426], ["P", "2e", 0.0406, 0.25, 0.2291], ["O", "2e", 0.3565, 0.25, 0.3182], ["O", "2e", 0.9008, 0.25, 0.3786], ["O", "4f", 0.0711, 0.5544, 0.8798]], "relaxed_in": "B3LYP", "starting_structure": "a calculated one from the Materials Project"}, "notes_on_the_results": {"notes": ["Stiffness: a strain of about 1% moves atoms by up to 0.25 Å, too far for the stresses to be taken as linear in it, so there are no reliable elastic constants. The crystal is very soft along that motion, or unstable.", "A linear fit to the stresses all the same gives, in GPa, C₁₁ = 73.8, C₁₂ = 9.4, C₁₃ = 9.3, C₂₂ = 21.5, C₂₃ = 12.1, C₃₃ = 27.9, C₄₄ = 5.1, C₅₅ = 4.4, C₆₆ = 3.4, C₁₅ = 2.8, C₂₅ = −2.4, C₃₅ = 0.7, C₄₆ = −5.8 (atoms relaxed under strains of about 1%, x along a and y in the plane of a and b). By those the crystal would be mechanically unstable. These numbers may be far off, and don't count as results."]}, "run_times": {"this_calculation": ["r²SCAN relaxation in a fixed cell for the elastic constants, 9 runs (16 atoms, 72 k-points): from 9 s (7 steps) to 25 s (8 steps) on 16 vCPUs, summing to 2.4 min.", "B3LYP relaxation in a fixed cell for the elastic constants, 8 runs (16 atoms, 16 k-points): from 12 s (5 steps) to 49 s (10 steps) on 16 vCPUs (AMD EPYC), summing to 3.5 min.", "r²SCAN single point for the elastic constants, 16 runs (16 atoms): from 4 s (16 k-points) to 8 s (72 k-points) on 4 vCPUs (AMD EPYC), summing to 92 s.", "Together these used 1.7 vCPU-hours."]}}